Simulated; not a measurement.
{"formula": "SrNiPd2Ga4", "space_group": "R-3m", "property": "orbital make-up of the electronic states", "method": {"name": "r²SCAN, with Löwdin's projections of the states", "program": "our DFT code", "known_error": "In our tests on 61 crystals, our DFT code and VASP agreed within 0.05 eV on a centre and 1 point on a share nine times in ten, but another choice of orbitals often changes a share by 10 to 60% of itself, and typically moves a centre by 0.1 eV, or by 0.3 for an early metal's d and 0.7 for a metal's p."}, "notes": ["Our DFT code projects the states on free atoms' orbitals, made orthogonal by Löwdin's method, and our own script averages over energy, so counts and shares are approximate.", "A shell's centre is the mean energy of the middle 80% of its filled states, over all its element's atoms, and its marks are the means around their 10% and 90% points. Its count includes its share of the bonds, so a formally empty shell has one too.", "Energies are from the Fermi level, and states are counted down to −12 eV, or −17 for Ga 4s and Ga 4p. A shell may have gaps between its marks, so its centre is a mean and needn't be a level. Weight in a distant band can pull a mark far out, and the centre too.", "Densities of states are of both spins, and are converged to about 5%, except beside narrow peaks and in dips. Those at the Fermi level are averaged over about 0.1 eV, so beside a steep edge they take in its tail.", "The rest of the states lies in shells that aren't named, such as most elements' outer s, or in no orbital, as between the atoms. Most metals' empty p shells aren't projected on, so their neighbours' counts and shares take in part of that weight.", "The empty d shell of Sr is projected on for the shares, and not for the counts.", "The d shell of Sr is wide enough to take in part of the neighbours' states, so its weight at the Fermi level can be too high."], "values": {"filled_shells": {"Ni 3d": {"electrons_per_atom": 8.9, "centre_eV": -1.99, "lower_mark_eV": -3.6, "upper_mark_eV": -0.9}, "Pd 4d": {"electrons_per_atom": 9.3, "centre_eV": -3.74, "lower_mark_eV": -5.6, "upper_mark_eV": -2.0}, "Ga 4s": {"electrons_per_atom": 1.2, "centre_eV": -6.67, "lower_mark_eV": -9.6, "upper_mark_eV": -1.7}, "Ga 4p": {"electrons_per_atom": 2.3, "centre_eV": -3.42, "lower_mark_eV": -8.0, "upper_mark_eV": -0.6}}, "states_at_the_fermi_level_per_eV_per_atom": 0.34, "mean_states_per_eV_per_atom_in_ranges_from_the_fermi_level": {"−1.5 to 0 eV": 0.49, "−0.3 to 0 eV": 0.33, "0 to 0.3 eV": 0.34, "0 to 1.5 eV": 0.34}, "shares_at_the_fermi_level_percent": {"Ga 4p": 42, "Ni 3d": 17, "Pd 4d": 14, "Sr 4d": 13, "Ga 4s": 8, "the rest": 6}, "states_at_the_fermi_level_per_eV_per_atom_of_its_element": {"Sr 4d": 0.36, "Ni 3d": 0.46, "Pd 4d": 0.2, "Ga 4s": 0.053, "Ga 4p": 0.29}}, "structure": {"cell": {"a": 4.219, "c": 27.864}, "sites": [["Sr", "3a", 0, 0, 0], ["Ni", "3b", 0, 0, 0.5], ["Pd", "6c", 0, 0, 0.2304], ["Ga", "6c", 0, 0, 0.1369], ["Ga", "6c", 0, 0, 0.4096]], "relaxed_in": "r²SCAN", "starting_structure": "a calculated one from the Alexandria database"}, "ground_state": {"method": "r²SCAN", "program": "our DFT code", "energy_above_hull_meV_per_atom": 90, "magnetic_order": "none"}, "notes_on_the_results": {"notes": ["Within 1.5 eV of the Fermi level the density of states, per eV and atom and averaged over about 0.1 eV, is highest (0.86) at the lower end of that range. Within 1.5 eV of the Fermi level it is lowest (0.24) at the upper end of that range."]}, "run_times": {"this_property": ["Our DFT code, r²SCAN single point with density of states, 2 runs (8 atoms, 10×10×10 k-mesh, 18×18×18 k-mesh for the density of states): 33 to 35 s each on 16 vCPUs (AMD EPYC).", "Of these, the runs added for the analysis of the shells (methods run: r²SCAN) used 8.8 vCPU-minutes.", "Of these, the runs added for the analysis of the Fermi level (methods run: r²SCAN) used 9.3 vCPU-minutes.", "A calculation may also rest on runs that weren't added for it."]}}